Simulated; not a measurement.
{"formula": "YAgZnF6", "space_group": "P-31c", "property": "electric field gradients and quadrupole couplings", "method": {"name": "r²SCAN", "program": "dft", "known_error": "In our tests on 74 crystals, 83 quadrupole couplings of various elements lay typically 10% from the measured ones, and within 25% four times in five, though small ones can be far off."}, "notes": ["The gradients are for atoms at rest. Vzz is the tensor's principal value of largest size. A coupling is the size of eQVzz/h, for the isotope's tabulated quadrupole moment Q (Stone, IAEA, INDC(NDS)-0833, 2021).", "The remaining notes are on the crystal's structure and ground state.", "r²SCAN puts Cu's and Ag's filled d levels too high, so such a compound's gap is typically 1 to 2 eV too narrow, and can close."], "caution": "Some of these results are doubtful; see the notes after them.", "structure": {"cell": {"a": 5.696, "c": 9.61}, "sites": [["Ag", "2b", 0, 0, 0], ["Y", "2c", "1/3", "2/3", 0.25], ["Zn", "2d", "2/3", "1/3", 0.25], ["F", "12i", 0.0195, 0.3768, 0.637]], "relaxed_in": "r²SCAN", "starting_structure": "a calculated one from the Alexandria database"}, "values": {"sites": {"Ag": {"Vzz_1e21_V_per_m2": 2.01, "asymmetry": 0.0}, "Y": {"Vzz_1e21_V_per_m2": 8.61, "asymmetry": 0.0}, "Zn": {"Vzz_1e21_V_per_m2": 1.46, "asymmetry": 0.0, "Vzz_axis": "along c", "isotope": "67Zn", "quadrupole_coupling_size_MHz": 4.3, "highest_NQR_line_MHz": 1.29}, "F": {"Vzz_1e21_V_per_m2": 4.51, "asymmetry": 0.94}}}, "ground_state": {"method": "r²SCAN", "program": "dft", "energy_above_hull_meV_per_atom": 118, "magnetic_order": "none"}, "notes_on_the_results": {"notes": ["Where the asymmetry is near 1, Vzz's sign and axis say little."]}, "run_times": {"this_property": ["r²SCAN single point with electric field gradients (18 atoms, 196 k-points): 16 s on 4 vCPUs (AMD EPYC)."]}}